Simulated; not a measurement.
{"formula": "Cd4Te2SeS", "space_group": "I-42m", "property": "point defect", "of": {"defect": "Se vacancy"}, "method": {"name": "HSE06 supercell at one k-point, with the atoms held where r²SCAN+rVV10 left them after a search in PBEsol, and corrected for its size", "program": "VASP 6.6.1, with our DFT code for the band gap and the permittivities, and pydefect 0.10.1 for the correction", "known_error": "Seven anion vacancies' levels were 0.5 eV from measured ones on average."}, "notes": ["Charges from +2 to 0 were calculated, in a supercell of 48 atoms whose images lie 11.7 Å apart. There, at one mean-value k-point, away from Γ, VASP relaxed seven defect structures with PBEsol, and then, with r²SCAN+rVV10, the best at each charge that the defect held. A relaxation stops, often at its first step in the second functional, once it is predicted to gain under 4 meV more in the first or 8 meV in the second, and that gain is counted. One that runs out of steps may have up to 50 meV left. The size correction (after Kumagai and Oba) uses a static permittivity of 10.2 to 10.3 by axis.", "The remaining notes are on the crystal's structure and ground state.", "Without spin–orbit coupling, a narrow gap in r²SCAN+rVV10 of a compound of Sb, Te, Hg or Tl can be too wide as well as too narrow.", "With spin–orbit coupling a gap in r²SCAN+rVV10 is usually too narrow, so it needn't be nearer the real one than the gap without."], "caution": "Some of these results are doubtful; see the notes after them.", "structure": {"cell": {"a": 6.262, "c": 12.422}, "sites": [["Cd", "8i", 0.2426, 0.2426, 0.3871], ["Te", "4d", 0, 0.5, 0.25], ["Se", "2a", 0, 0, 0], ["S", "2b", 0, 0, 0.5]], "relaxed_in": "r²SCAN+rVV10", "starting_structure": "a calculated one from the Alexandria database"}, "values": {"host_band_gap_eV": 1.38, "stable_charges": [2, 0], "further_charges_may_be_stable": true, "transition_levels": [{"charges": "+2/0", "above_valence_band_eV": 1.11, "below_conduction_band_eV": 0.27}]}, "ground_state": {"method": "r²SCAN+rVV10", "program": "our DFT code", "energy_above_hull_meV_per_atom": 26, "magnetic_order": "none"}, "notes_on_the_results": {"notes": ["VASP then ran HSE06 on three of the defect's structures and on the perfect cell, with the atoms held. Those are the states that were stable in r²SCAN or might become so, and the hybrid hasn't tested any other charge. The valence-band top is the perfect cell's highest level, moved by r²SCAN's step from its k-point to the true top, and the gap of 1.4 eV is HSE06's by our DFT code. These values leave out spin–orbit coupling, which narrows the ground state's gap by 0.21 eV.", "As the Fermi level rises through the gap, the defect's charge goes from +2 to 0. (+2/0) lies 1.11 eV above the valence-band top and 0.27 eV below the conduction-band bottom. It takes more than one electron at once (negative U), and there the charge +1 lies 0.21 eV higher by a hydrogen-like estimate. No negative state was found to be stable in the gap.", "Counting from the valence-band top, the study from r²SCAN+rVV10's energies, in the same gap, has (+2/0) at 0.89 eV.", "At a charge of +2, its 4 nearest Cd (at first 2.68 Å away) move about 0.8 Å outwards. At a charge of 0, its 4 nearest Cd (at first 2.68 Å away) move by up to 0.8 Å outwards and 0.7 Å inwards.", "No run was made at a negative charge, since the search stops where PBEsol shows no level of the defect's own for more electrons, so such a state isn't ruled out."]}, "run_times": {"this_property": ["Our DFT code, r²SCAN single point, 2 runs (8 atoms): 8 s (36 k-points) and 11 s (147 k-points) on 4 vCPUs (Intel Xeon).", "Our DFT code, r²SCAN single point with band energies, 3 runs (8 atoms): from 9 s (5×5×5 k-mesh, bands at 3 k-points) to 32 s (5×5×5 k-mesh, bands at 61 k-points) on 4 vCPUs (Intel Xeon), summing to 52 s.", "Our DFT code, HSE06 single point with band energies (8 atoms, 75 k-points, bands at 1 k-point): 85 s on 16 vCPUs (Intel Xeon).", "Our DFT code, r²SCAN DFPT Γ-point phonons, permittivity and Born charges with their ground state (8 atoms, 5×5×5 k-mesh, 9×9×9 k-mesh for the density and further k-points of its own for the field's response): 3.0 min on 4 vCPUs (Intel Xeon 6975P-C).", "pydefect, finite-size charge corrections, 8 runs: 2 s each on 4 vCPUs, summing to 16 s.", "Its runs, timed or not, include those on the perfect crystal, and the semilocal search for the defect's structures."]}}